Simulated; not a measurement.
{"step": "H in the O vacancy + H on a nearby anion → the vacancy + H₂, in a cell of charge +2", "site": "a vacancy of O", "place": "1.9 Å into the amorphous Al₂O₃ from interface 1, amorphous ZrO₂ under amorphous Al₂O₃", "stack": "amorphous ZrO₂ on amorphous Al₂O₃", "series": ["the reactions of one O vacancy (at O228, a vacancy of O) in a stack of amorphous ZrO₂ on amorphous Al₂O₃, by the reagent", "the step H in the O vacancy + H on a nearby anion → the vacancy + H₂, in a cell of charge +2, at the O vacancy of amorphous Al₂O₃ in a stack of amorphous ZrO₂ on amorphous Al₂O₃, by its depth at interface 1, amorphous ZrO₂ under amorphous Al₂O₃", "H in the O vacancy + H on a nearby anion → the vacancy + H₂, in a cell of charge +2, at the vacancy that O228 leaves in a stack of amorphous HfO₂ on amorphous Al₂O₃, and in stacks made from the same glass, by the share of Zr among Hf and Zr"], "model": "The clean cell has 250 atoms and is 11.0 × 11.0 Å in the plane. It repeats 12 Å of amorphous ZrO₂ and 11 Å of amorphous Al₂O₃, with no vacuum. The periodic stack has 12 Å of amorphous ZrO₂ and 11 Å of amorphous Al₂O₃, with two abrupt interfaces and no hydrogen. Both glasses were melted and quenched together, with walls to keep their cations from mixing, on the learned potential NEP89, and then annealed on the learned potential PET-MAD, while a restraint kept the layers from polarising along the normal. This one was chosen from 8 that r²SCAN relaxed, by their energies, gaps, built-in fields and odd coordinations. It was made with Hf, of which Zr then replaced all. r²SCAN aged it by keeping whichever of 294 local disturbances lowered it, and relaxed its atoms and its period at a fixed area. The glass rearranged a little on that replacement, with atoms moving by up to 1.3 Å. It is one model of many possible local structures.", "method": "Plane-wave PAW DFT in our DFT code, with waves that fade out about a cutoff of 510 eV and end at 561, the one k-point (¼, ¼, ¼) and 0.01 eV of Gaussian smearing. A model of springs sketched routes for this step, with its possible partners and the sides from which they meet. A learned potential followed those, and proposed 4 routes. The meta-GGA r²SCAN took a single point at each one's top, and relaxed the ends of each, with all atoms free in a fixed lattice. It ran a climbing-image nudged elastic band of five inner images on 2 of them, and the one with about the lowest top is given, with a preference for the named bonds and for low ends. The screened hybrid HSE06 then relaxed that route's ends and band again. The values in the double range-separated hybrid HISS are single points on HSE06's structures. A charge's periodic images are removed by this study's own solution of Komsa and Pasquarello's model for layered dielectrics. A band edge is the bulk's in the same functional, lined up by the potential in its layer. Every functional's start, top and end were solved with a search for lower electronic states. This is one step at one site of one model, and another mechanism can be lower. The energies have no vibrations, tunnelling or temperature.", "known_errors": "Against 10 measured activation energies of H₂'s reaction with dangling bonds and of the H's loss, with zero-point terms, HSE06 was 0.35 eV off on average (16% of their size). That missed our marks, but beat predicting no change between like cases. The others' mean misses were: HISS 0.36 eV (17%), r²SCAN 0.39 eV (18%). At the Si and Ge of a channel, its barriers counted from H₂ in the gas were on average 0.33 eV too low (21%), and its energies to free an H atom 0.48 eV too high (18%). Some of the measured barriers count from H₂ dissolved in the oxide, which could move that first error by 0.1 eV (6%) either way. Those are all in Si, SiGe, SiC or SiO₂, and no other material's, passivant's or step's energy was checked. In 162 cases drawn at random, a wider search from another seed found a top over 0.1 eV lower in r²SCAN for 11, by up to 1.05 eV (65% of its barrier). In 124 cases, VASP's r²SCAN barrier on the same structures differed by 0.01 eV on average (0.9%).", "notes": ["In HSE06 and r²SCAN the program warned that an end may lie above its minimum, which would make the barrier from it too low.", "In r²SCAN another route's start, with the reactants placed otherwise, lies 0.92 eV under this one's, so the barrier from there is that much higher.", "In r²SCAN another route's end, with the products placed otherwise, lies 0.72 eV under this one's, so the barrier from there is that much higher."], "conventions": "The reaction energy is the end's less the start's. Each is this route's own local minimum, with the reactants or the products side by side, and their lowest form can lie well under it. Atoms keep their numbers in the clean stack, but for added ones and the site's own H, which follow those, and z runs across the layers. Each near atom is given in one periodic image, so a bond may cross the cell's edge. An IAO charge is an atom's charge in our DFT code's intrinsic atomic orbitals. This thin cell's gap is wider than the bulk's, so it can hold a carrier on atoms that it would leave in a thick layer.", "bonds_in_HSE06": {"broken": ["O176–H252"], "formed": ["O115–Al168", "H251–H252"]}, "barrier_eV": {"HSE06": 0.22, "HISS": 0.3, "r²SCAN": 0.15}, "reverse_barrier_eV": {"HSE06": 0.09, "HISS": 0.13, "r²SCAN": 0.08}, "reaction_energy_eV": {"HSE06": 0.13, "HISS": 0.17, "r²SCAN": 0.07}, "agreement_of_the_functionals": {"spread_of_the_barrier": "0.15 eV, or 68% of HSE06's barrier", "all_give_the_reaction_energy_one_sign": true}, "paths": {"HSE06": {"distance_along_it_angstrom": [0.0, 0.35, 0.7, 0.99, 1.34, 1.71, 2.1], "uncorrected_energy_eV": [0.0, 0.01, 0.0, 0.03, 0.21, 0.16, 0.14], "lengths_angstrom": {"O115–Al168": [2.93, 2.61, 2.24, 2.15, 2.14, 2.13, 2.12], "Al124–H251": [2.49, 2.45, 2.42, 2.52, 2.53, 2.55, 2.61], "Al131–H251": [3.34, 3.31, 3.28, 3.31, 3.31, 3.17, 3.03], "Al140–H251": [1.63, 1.64, 1.64, 1.63, 1.73, 1.84, 1.93], "O176–H252": [1.01, 1.01, 1.01, 1.04, 1.38, 1.69, 1.95], "H251–H252": [1.32, 1.31, 1.31, 1.2, 0.88, 0.79, 0.77]}}, "r²SCAN": {"distance_along_it_angstrom": [0.0, 0.36, 0.75, 0.97, 1.31, 1.68, 2.08], "uncorrected_energy_eV": [0.0, 0.01, -0.01, 0.02, 0.15, 0.1, 0.07], "lengths_angstrom": {"O115–Al168": [2.9, 2.55, 2.15, 2.16, 2.14, 2.13, 2.13], "Al124–H251": [2.47, 2.44, 2.41, 2.49, 2.5, 2.53, 2.6], "Al131–H251": [3.34, 3.32, 3.29, 3.31, 3.31, 3.16, 3.02], "Al140–H251": [1.63, 1.63, 1.64, 1.64, 1.73, 1.84, 1.92], "O176–H252": [1.02, 1.03, 1.03, 1.07, 1.38, 1.69, 1.96], "H251–H252": [1.28, 1.27, 1.26, 1.17, 0.88, 0.79, 0.77]}}}, "hydrogen's_vibrations_in_r²SCAN": {"moving_atoms_with_all_others_held": ["H251", "H252"], "harmonic_modes_per_cm": {"start": [783, 1011, 1051, 1258, 1675, 2551], "top": [238, 632, 1092, 1132, 1659, 2423], "end": [299, 409, 498, 849, 1287, 3959]}, "note": "The top's unstable mode needs atoms that are held here, so it isn't among these, and the top's zero-point term keeps a mode too many.", "zero_point_energy_to_add_eV": {"barrier": {"H": -0.072, "D": -0.051}, "reverse_barrier": {"H": -0.008, "D": -0.006}, "reaction_energy": {"H": -0.064, "D": -0.045}}}, "rates": {"about": "Estimates as (kT/h) exp(−barrier/kT), with any zero-point term above, and with no entropy or tunnelling. They are for atoms that already lie as at that end, so the supply of a reactant isn't in them. A barrier under 0.15 eV has none, nor has a path with no top between its ends, or an end that is held or that lies over a dip. The isotope ratio is from the harmonic partition functions of the modes above. An error of 0.1 eV is a factor of 18 at 125 °C, and of 6 at 400 °C.", "forward at 125 °C": {"log10_per_second": {"HISS": 10.0}, "rate_over_that_with_D_for_every_moving_H": 1.5}, "forward at 400 °C": {"log10_per_second": {"HISS": 11.4}, "rate_over_that_with_D_for_every_moving_H": 1.2}}, "electrons_in_HSE06": {"gap of amorphous ZrO₂, eV": 5.06, "start": {"iao_charges": {"H251": -0.27, "H252": 0.35, "Al140": 1.24, "Al131": 1.26, "Al124": 1.27, "O176": -0.75}}, "top": {"iao_charges": {"H251": -0.12, "H252": 0.22, "Al140": 1.35, "Al131": 1.25, "Al124": 1.27, "O176": -0.85}}, "end": {"iao_charges": {"H251": 0.06, "H252": 0.08, "Al140": 1.39, "Al131": 1.24, "Al124": 1.27, "O176": -0.9}}}, "ends_in_HSE06": {"start": [{"atom": "H251", "bonds_angstrom": {"Al140": 1.63}}, {"atom": "H252", "bonds_angstrom": {"O176": 1.007}}, {"atom": "Al140", "bonds_angstrom": {"H251": 1.63, "O116": 1.728, "O78": 1.791, "O63": 1.84}, "bond_angles_degrees": [92.5, 101.3, 103.2, 110.3, 116.1, 131.8]}, {"atom": "Al131", "bonds_angstrom": {"O82": 1.725, "O88": 1.726, "O247": 1.752, "O118": 1.831}, "bond_angles_degrees": [89.3, 103.1, 106.3, 118.5, 119.3, 120.4]}, {"atom": "Al124", "bonds_angstrom": {"O220": 1.742, "O88": 1.764, "O232": 1.766, "O74": 1.858}, "bond_angles_degrees": [85.2, 92.5, 98.1, 113.5, 117.2, 138.5]}, {"atom": "O176", "bonds_angstrom": {"H252": 1.007, "Al128": 1.819, "Al163": 1.957, "Al133": 2.06}, "bond_angles_degrees": [97.7, 99.1, 106.2, 107.9, 110.2, 134.3]}], "end": [{"atom": "H251", "bonds_angstrom": {"H252": 0.769, "Al140": 1.928}, "bond_angles_degrees": [80.9]}, {"atom": "H252", "bonds_angstrom": {"H251": 0.769}}, {"atom": "Al140", "bonds_angstrom": {"O116": 1.686, "O78": 1.72, "O63": 1.762, "H251": 1.928}, "bond_angles_degrees": [86.8, 89.7, 95.9, 115.8, 126.3, 133.9]}, {"atom": "Al131", "bonds_angstrom": {"O82": 1.727, "O88": 1.73, "O247": 1.749, "O118": 1.826}, "bond_angles_degrees": [90.8, 103.3, 107.0, 117.9, 118.9, 119.1]}, {"atom": "Al124", "bonds_angstrom": {"O220": 1.751, "O232": 1.773, "O88": 1.812, "O74": 1.867}, "bond_angles_degrees": [83.3, 92.4, 93.9, 106.9, 118.7, 144.7]}, {"atom": "O176", "bonds_angstrom": {"Al128": 1.763, "Al163": 1.866, "Al133": 1.921}, "bond_angles_degrees": [98.2, 98.8, 112.1]}]}, "near_atoms_in_HSE06_angstrom": {"start": {"H252": [0.33, 0.06, 0.2], "H251": [-0.59, -0.3, -0.67], "O176": [0.9, 0.36, 0.98], "Al140": [-1.96, -0.33, 0.21], "O191": [-0.59, 2.34, -0.28], "Al124": [1.64, -0.84, -1.66], "Al128": [0.19, -0.35, 2.5], "O63": [-1.58, -0.1, 1.99], "O220": [1.16, -2.18, -0.65], "Al133": [0.75, 2.42, 1.03], "O232": [2.06, 0.87, -1.48], "O78": [-2.22, -2.09, 0.41], "O116": [-2.92, 0.9, -0.53], "Al163": [2.8, 0.22, 1.43], "O88": [0.71, -0.71, -3.15], "Al134": [-0.15, 2.51, -2.05], "O195": [-0.08, 2.26, 2.6], "O73": [2.53, 2.13, 1.23], "O95": [3.39, -1.12, 0.23], "Al152": [-2.54, 2.57, 0.09], "O241": [2.1, -0.63, 2.92], "O244": [-1.02, -2.84, -2.16], "O247": [-1.23, 1.6, -3.12], "Al165": [-1.96, -2.53, 2.18], "Al131": [-0.46, 0.27, -3.96], "Al155": [2.8, -2.88, -0.01], "Al168": [-1.85, -3.43, -0.69], "O74": [2.8, -1.89, -2.65], "Al158": [3.56, 1.27, -2.28], "O82": [-1.78, -0.77, -4.34], "O115": [-2.18, -4.19, 2.12], "O118": [0.78, 0.65, -5.25]}, "top, those over 0.1 Å from the start": {"H252": [0.0, 0.0, 0.0], "Al140": [-2.01, -0.26, 0.28], "O78": [-2.18, -1.98, 0.37], "O244": [-1.08, -2.9, -2.03], "Al168": [-1.89, -3.55, -0.43], "O115": [-2.25, -4.11, 1.6]}, "end, those over 0.1 Å from the start": {"H252": [-0.34, -0.11, -0.42], "H251": [-0.76, -0.43, -0.98], "Al140": [-2.13, -0.26, 0.37], "Al124": [1.76, -0.8, -1.55], "Al133": [0.79, 2.29, 1.0], "O78": [-2.19, -1.98, 0.39], "O88": [0.75, -0.67, -3.05], "O244": [-1.09, -2.88, -2.02], "Al168": [-1.89, -3.56, -0.41], "O115": [-2.24, -4.12, 1.6]}}, "other_routes_in_r²SCAN": ["Its top lies 0.25 eV over the given one's."], "run_times": ["r²SCAN relaxation in our DFT code (250 atoms): 46 s on 16 vCPUs (AMD EPYC).", "r²SCAN single point with a search for lower states in our DFT code, 4 runs (250 to 251 atoms): 138 to 564 s each on 16 vCPUs (AMD EPYC, Intel Xeon).", "sketches of the reaction's routes from a model of springs: 6 s on 2 vCPUs (AMD EPYC).", "searches for saddles and their ends with a learned potential, and not DFT (251 atoms): 65 s on one shared H100.", "r²SCAN single point in our DFT code, 4 runs (251 atoms): 42 to 101 s each on 16 vCPUs (AMD EPYC, Intel Xeon).", "r²SCAN relaxation of a reaction's end in our DFT code, 9 runs (251 atoms): 101 to 553 s each on 16 vCPUs (AMD EPYC, AMD EPYC 9755, Intel Xeon).", "r²SCAN elastic band in our DFT code, 2 runs (251 atoms): 743 to 1,086 s each on 16 vCPUs (AMD EPYC, Intel Xeon).", "HSE06 relaxation in our DFT code (250 atoms): 357 s on 16 vCPUs (AMD EPYC).", "HSE06 single point with a search for lower states in our DFT code, 4 runs (250 to 251 atoms): 613 to 1,683 s each on 32 vCPUs (AMD EPYC, Intel Xeon).", "HSE06 relaxation of a reaction's end in our DFT code, 2 runs (251 atoms): 328 to 589 s each on 16 vCPUs (AMD EPYC, Intel Xeon).", "HSE06 elastic band in our DFT code (251 atoms): 3,650 s on 32 vCPUs (Intel Xeon).", "HISS single point with a search for lower states in our DFT code, 4 runs (250 to 251 atoms): 638 to 1,910 s each on 32 vCPUs (AMD EPYC, Intel Xeon).", "r²SCAN displacements of hydrogen in our DFT code, 3 runs (251 atoms): 322 to 727 s each on 16 vCPUs (AMD EPYC, Intel Xeon)."]}